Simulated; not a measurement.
{"formula": "Sr2As", "space_group": "Pnnm", "property": "band gap", "method": {"name": "HSE06, without phonons or spin–orbit coupling", "program": "dft", "known_error": "In our tests HSE06 closed several narrow gaps, of up to 0.3 eV, and an optical one of 0.75 eV. A zero can also be false where the real crystal has a lower symmetry."}, "caution": "The crystal's structure or ground state is in some doubt; see the notes after the results.", "values": {"band_gap_eV": 0.0}, "structure": {"cell": {"a": 7.284, "b": 7.338, "c": 4.575}, "sites": [["Sr", "4g", 0.2824, 0.3154, 0], ["As", "2a", 0, 0, 0]], "relaxed_in": "r²SCAN+rVV10", "starting_structure": "a calculated one from the Alexandria database"}, "ground_state": {"method": "r²SCAN+rVV10", "program": "dft", "energy_above_hull_meV_per_atom": 102, "band_gap_eV": 0.0, "magnetic_order": "ferromagnetic", "kind_of_order_is_decided_in_this_method": false}, "notes_on_the_results": {"notes": ["Neither spin has a gap at the Fermi level in HSE06.", "The remaining notes are on the crystal's structure and ground state.", "Another structure of this formula, one from the Materials Project in space group I4/mmm, lies 15 meV per atom below the crystal.", "The magnetic order is undecided, since a rougher run with opposed spins, which are slight within the atomic spheres, ended near or below parallel spins and wasn't followed up. DFT often gives a metal weak moments that the real one lacks, so this one's may not be real."]}, "run_times": {"this_property": ["HSE06 single point with band energies (6 atoms, 72 k-points, bands at 5 k-points, spin-polarised): 74 s on 16 vCPUs (Intel Xeon)."]}}